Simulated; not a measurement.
{"formula": "ZrFeP", "space_group": "P4/nmm", "property": "relaxed structure and formation energy", "method": {"name": "r²SCAN", "program": "dft", "known_error": "On magnetic metals in our tests, it missed measured formation enthalpies by 0.08 eV per atom and volumes by 2% on average. Its competing phases and elements may have used any of our builds. Put on one zero, their energies agreed within 0.13 meV per atom in nine of ten, but about one magnetic run in fifty ended in another state."}, "notes": ["A learned potential took the relaxation's first steps, and DFT finished it. No distortion of lower symmetry was looked for, except any that an order of spins or orbitals brings, so the crystal may be unstable against one.", "The hull is built from a list of measured and predicted phases of these elements, in the same method. Most of those were relaxed by a learned potential and then loosely by DFT, which in a few left the potential's cell as it was.", "In our tests the cohesive energies of 22 transition metals missed by 0.4 eV per atom on average, and a compound carries its elements' errors in proportion.", "The states at the Fermi level are averaged over about 0.1 eV.", "The formation energy is relative to ω-Zr (lower in r²SCAN than its usual form), ferromagnetic bcc Fe and black P (measured enthalpies usually start from red P or else from white P, which lies higher).", "r²SCAN puts the magnetic metals Cr, Fe and Co too low in energy beside many of their compounds, so one that has been made can seem unstable, most of all where that element is among its competing phases. In our tests, the formation energies of CoSb, Co₂P, Zr₂Co, HfCo₂, FeGe, FeSi and Cr₃Si lay about 0.1 to 0.2 eV per atom above measured ones, but those of Pt's alloys with Cr or Fe (CrPt₃, FePt, FePt₃ and Fe₃Pt) lay about as far below.", "In square sheets of Fe in tetrahedra, r²SCAN gives moments that are too large, and often a gap. Real crystals with such sheets are mostly metals, with smaller moments or, as in FeSe and LiFeAs, no magnetic order.", "r²SCAN can give a metal moments that are too large, or that the real one lacks, and can choose the wrong order."], "structure": {"origin_choice": 2, "cell": {"a": 3.622, "c": 6.759}, "sites": [["Zr", "2c", 0.25, 0.25, 0.3532], ["Fe", "2a", 0.75, 0.25, 0], ["P", "2c", 0.25, 0.25, 0.7614]], "relaxed_in": "r²SCAN", "before_relaxation": {"source": "a calculated one from the Alexandria database", "space_group": "P4/nmm", "origin_choice": 2, "cell": {"a": 3.681, "c": 6.352}, "sites": [["Zr", "2c", 0.25, 0.25, 0.3355], ["Fe", "2a", 0.75, 0.25, 0], ["P", "2c", 0.25, 0.25, 0.788]]}}, "values": {"formation_energy_eV_per_atom": -1.031, "energy_above_hull_meV_per_atom": 8, "cohesive_energy_eV_per_atom": 5.61, "band_gap_eV": 0.0, "states_at_fermi_level_per_eV_per_atom": 0.27, "unenhanced_sommerfeld_coefficient_mJ_per_K2_per_mol_of_atoms": 0.64, "density_g_per_cm3": 6.67, "volume_Å3_per_atom": 14.78, "magnetic_order": "antiferromagnetic", "kind_of_order_is_decided_in_this_method": true, "net_moment_μB_per_formula_unit": 0.0, "dimensions_of_bonding": 3, "is_polar": false, "nearest_neighbours_Å": {"Fe–P": 2.43, "Zr–P": 2.68}, "neighbours": {"Zr": "5 P (4 at 2.68 and 1 at 2.76 Å), 4 Fe at 3.00 Å and 8 Zr (4 at 3.24 and 4 at 3.62 Å)", "Fe": "4 P at 2.43 Å, 4 Fe at 2.56 Å and 4 Zr at 3.00 Å [FeP₄ tetrahedron, angles 97 to 116°]", "P": "4 Fe at 2.43 Å and 5 Zr (4 at 2.68 and 1 at 2.76 Å)"}, "lowest_mixture_of_other_formulas": [{"formula": "ZrP", "space_group": "P6_3/mmc", "share_of_atoms": 0.667, "formation_energy_eV_per_atom": -1.557, "structure_is_from": "the Materials Project"}, {"formula": "Fe", "share_of_atoms": 0.333}], "energy_above_that_mixture_meV_per_atom": 8}, "notes_on_the_results": {"notes": ["Through its 5 P, Zr shares edges with 8 Zr and 4 Fe, and corners with 4 Zr (Zr–P–Zr 146°) and 12 Fe. Through its 4 P, Fe shares edges with 4 Zr and 4 Fe, and corners with 12 Zr and 4 Fe (Fe–P–Fe 97°).", "Another structure of this formula, one from the Materials Project in space group Pnma, lies 15 meV per atom above the crystal.", "Its electrons could fill whole bands, but these overlap the next by at least 0.82 eV."]}, "run_times": {"relaxation_and_ground_state": ["The learned potential PET-OMat, first guess at the structure, which DFT may not use (6 atoms): 7 s on 4 vCPUs (AMD EPYC).", "r²SCAN single point, 19 runs: from 7 s (6 atoms, 512 k-points, light settings) to 42 s (12 atoms, 256 k-points, spin-polarised, light settings) on 4 vCPUs (Intel Xeon), summing to 7.3 min.", "r²SCAN single point, 11 runs (spin-polarised): from 7 s (12 atoms, 243 k-points, light settings) to 31 s (12 atoms, 256 k-points, light settings) on 16 vCPUs (AMD EPYC), summing to 3.3 min.", "r²SCAN relaxation, 3 runs (6 atoms, spin-polarised): from 14 s (400 k-points, 4 steps) to 36 s (392 k-points, 5 steps) on 4 vCPUs (Intel Xeon), summing to 73 s.", "r²SCAN relaxation, 3 runs (spin-polarised): from 9 s (6 atoms, 384 k-points, 8 steps) to 27 s (12 atoms, 196 k-points, 8 steps) on 16 vCPUs, summing to 53 s.", "r²SCAN single point with band energies, 4 runs (12 atoms, 484 k-points, spin-polarised): from 7 s (bands at 26 k-points) to 36 s (bands at 415 k-points) on 16 vCPUs, summing to 70 s.", "Together these used 2.0 vCPU-hours."]}}